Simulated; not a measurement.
{"formula": "Cs3NaPb4", "space_group": "Cmcm", "property": "relaxed structure and formation energy", "method": {"name": "r²SCAN", "program": "our DFT code", "known_error": "On alloys and other crystals with few anions or none in our tests, it missed measured formation enthalpies by 0.05 eV per atom and volumes by 1.5% on average. Its competing phases and elements may have used one too. Put on one zero, their energies agreed within 0.13 meV per atom in nine of ten, but about one magnetic run in fifty ended in another state."}, "notes": ["A learned potential took the relaxation's first steps, and DFT finished it. No distortion of lower symmetry was looked for, except any that an order of spins or orbitals brings, so the crystal may be unstable against one.", "The values with spin–orbit coupling rest on a further run, with no atom moved. All the others leave it out. In our tests on six compounds, our DFT code and VASP differed by 0.01 eV per atom on average in the coupling's effect on the formation energy.", "The hull is built from a list of measured and predicted phases of these elements, in the same method. Most of those were relaxed by a learned potential and then loosely by DFT, which in a few left the potential's cell as it was.", "Without spin–orbit coupling, which lowers free atoms of Tl, Pb, Bi and Po, the cohesive energy is too high.", "A label such as Cs1 counts that element's sites, in the structure's order.", "The formation energy is relative to bcc Cs, bcc Na and fcc Pb.", "Our list of phases has no other structure of this formula, so none was compared."], "caution": "Some of these results are doubtful; see the notes after them.", "values": {"formation_energy_eV_per_atom": -0.396, "energy_above_hull_meV_per_atom": 0, "cohesive_energy_eV_per_atom": 2.2, "band_gap_eV": 0.77, "gap_is_direct": false, "least_direct_gap_eV": 1.04, "density_g_per_cm3": 5.72, "volume_Å3_per_atom": 45.34, "magnetic_order": "none", "formation_energy_with_spin_orbit_eV_per_atom": -0.422, "band_gap_with_spin_orbit_eV": 0.71, "least_direct_gap_with_spin_orbit_eV": 0.91, "dimensions_of_bonding": 3, "is_polar": false, "nearest_neighbours_Å": {"Pb–Pb": 3.05, "Na–Pb": 3.26, "Cs–Pb": 3.86}, "neighbours": {"Cs1": "8 Pb (2 at 4.22 and 6 at 4.31 Å) and 6 Cs (2 at 4.31 and 4 at 4.83 Å)", "Cs2": "7 Pb at 3.86 to 4.29 Å, 5 Cs at 4.09 to 4.83 Å and 2 Na at 4.23 Å", "Na": "6 Pb (2 at 3.26 and 4 at 3.33 Å) and 4 Cs at 4.23 Å", "Pb1": "3 Pb (1 at 3.05 and 2 at 3.11 Å), 1 Na at 3.26 Å and 6 Cs at 3.86 to 4.31 Å", "Pb2": "3 Pb (2 at 3.11 and 1 at 3.23 Å), 2 Na at 3.33 Å and 5 Cs (2 at 4.10, 2 at 4.15 and 1 at 4.31 Å) [1 more Pb at 4.18 Å]"}, "lowest_mixture_of_other_formulas": [{"formula": "CsPb", "space_group": "I4_1/acd", "share_of_atoms": 0.5, "formation_energy_eV_per_atom": -0.406, "structure_is_by_analogy": true}, {"formula": "CsNaPb2", "space_group": "P2_1/c", "share_of_atoms": 0.5, "formation_energy_eV_per_atom": -0.353, "structure_is_by_analogy": true}], "energy_above_that_mixture_meV_per_atom": -17}, "measured": ["Measured at an unlisted temperature: a = 7.267 Å, b = 17.282 Å and c = 11.074 Å (Polyhedron 21, 641, 2002; COD 1535349). The relaxed volume is 4.3% larger. In the measured cell, the relaxed fractional coordinates put every atom within 0.09 Å of its measured place.", "Measured: volume 43.46 Å³/atom (diffraction)."], "structure": {"cell": {"a": 7.416, "b": 17.507, "c": 11.175}, "sites": [["Cs", "4c", 0, 0.2373, 0.25], ["Cs", "8f", 0, 0.3885, 0.5548], ["Na", "4a", 0, 0, 0], ["Pb", "8f", 0, 0.1715, 0.6137], ["Pb", "8g", 0.2179, 0.9528, 0.25]], "relaxed_in": "r²SCAN", "before_relaxation": {"source": "a measured one from the Crystallography Open Database", "space_group": "Cmcm", "cell": {"a": 7.267, "b": 17.282, "c": 11.074}, "sites": [["Cs", "4c", 0, 0.2325, 0.25], ["Cs", "8f", 0, 0.3878, 0.5542], ["Na", "4a", 0, 0, 0], ["Pb", "8f", 0, 0.1728, 0.6134], ["Pb", "8g", 0.2227, 0.9523, 0.25]]}}, "notes_on_the_results": {"notes": ["The relaxed crystal is itself among the listed phases, one from the Materials Project, and the Materials Project or the COD lists a sample in its space group.", "No moments survive from a start with parallel spins.", "The band gap is indirect, from a point near k = (0.47, 0, 0) to the zone-boundary point k = (0, 1, 0). The least direct gap lies at the zone-boundary point k = (0, 1, 0). Here k is in the reciprocal axes of the conventional cell.", "Spin–orbit coupling narrows the gap in r²SCAN little, if at all. In our tests on such compounds of Pb, Bi or Po, that gap was typically 20 to 30% narrower than HSE06's, which may itself be too wide."]}, "run_times": {"relaxation_and_ground_state": ["Our DFT code, r²SCAN single point, 2 runs (16 atoms): 23 s (24 k-points) and 29 s (16 k-points, spin-polarised) on 4 vCPUs (AMD EPYC).", "Our DFT code, r²SCAN relaxation, 2 runs (16 atoms): 11 s (72 k-points, 2 steps) and 20 s (24 k-points, 7 steps) on 16 vCPUs (AMD EPYC).", "Our DFT code, r²SCAN single point with band energies, 2 runs (16 atoms, 45 k-points): 14 s (bands at 26 k-points) and 20 s (bands at 63 k-points) on 16 vCPUs (AMD EPYC).", "Our DFT code, r²SCAN+SOC single point with band energies (16 atoms, 24 k-points, bands at 12 k-points): 25 s on 16 vCPUs (AMD EPYC).", "Together these used 27 vCPU-minutes."]}}